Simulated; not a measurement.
{"formula": "Zn5Ga2Al4", "space_group": "C2/m", "property": "electric field gradients and quadrupole couplings", "method": {"name": "r²SCAN", "program": "dft", "known_error": "In our tests on 74 crystals, 83 quadrupole couplings of various elements lay typically 10% from the measured ones, and within 25% four times in five, though small ones can be far off."}, "notes": ["The gradients are for atoms at rest. Vzz is the tensor's principal value of largest size. A coupling is the size of eQVzz/h, for the isotope's tabulated quadrupole moment Q (Stone, IAEA, INDC(NDS)-0833, 2021). A site's number counts its element's sites in the structure's order."], "caution": "Some of these results are doubtful; see the notes after them.", "structure": {"cell": {"a": 22.138, "b": 2.729, "c": 6.238, "beta": 100.33}, "sites": [["Zn", "2a", 0, 0, 0], ["Zn", "4i", 0.2769, 0, 0.1766], ["Zn", "4i", 0.3244, 0, 0.8146], ["Ga", "4i", 0.4067, 0, 0.1733], ["Al", "4i", 0.1503, 0, 0.5152], ["Al", "4i", 0.4595, 0, 0.633]], "relaxed_in": "r²SCAN", "starting_structure": "a calculated one from the Alexandria database"}, "values": {"sites": {"Zn1": {"Vzz_1e21_V_per_m2": 3.55, "asymmetry": 0.66, "isotope": "67Zn", "quadrupole_coupling_size_MHz": 10.5, "highest_NQR_line_MHz": 2.93}, "Zn2": {"Vzz_1e21_V_per_m2": 2.42, "asymmetry": 0.13, "isotope": "67Zn", "quadrupole_coupling_size_MHz": 7.14, "highest_NQR_line_MHz": 2.13}, "Zn3": {"Vzz_1e21_V_per_m2": 2.74, "asymmetry": 0.28, "isotope": "67Zn", "quadrupole_coupling_size_MHz": 8.08, "highest_NQR_line_MHz": 2.39}, "Ga": {"Vzz_1e21_V_per_m2": 2.54, "asymmetry": 0.38, "isotope": "69Ga", "quadrupole_coupling_size_MHz": 10.5, "highest_NQR_line_MHz": 5.37}, "Al1": {"Vzz_1e21_V_per_m2": 0.84, "asymmetry": 0.49, "Vzz_axis": "at 65° to its shortest bond (to Zn)", "isotope": "27Al", "quadrupole_coupling_size_MHz": 2.99, "highest_NQR_line_MHz": 0.86}, "Al2": {"Vzz_1e21_V_per_m2": -0.77, "asymmetry": 0.94, "Vzz_axis": "along b (towards a neighbouring Al)", "isotope": "27Al", "quadrupole_coupling_size_MHz": 2.75, "highest_NQR_line_MHz": 0.734}}}, "ground_state": {"method": "r²SCAN", "program": "dft", "energy_above_hull_meV_per_atom": 88, "magnetic_order": "none"}, "notes_on_the_results": {"notes": ["At Al1, a coarser mesh of k-points changes the gradient by 5%.", "At Al2, a coarser mesh of k-points changes the gradient by 9%.", "By Löwdin's projections, Al1's p orbital along the axis of Vzz holds 0.84 electrons, and the two across it 0.89 each on average; Al2's p orbital along the axis of Vzz holds 0.76 electrons, and the two across it 0.74 each on average. These counts move charge from anions to cations, so they compare only between sites with like neighbours, and to about 0.03 electron. In our tests an imbalance of under 0.2 electron followed the gradient poorly.", "At Zn1, Zn2, Zn3 and Ga, a coarser mesh of k-points may change the gradient by up to a quarter, or by 0.04 × 10²¹ V/m² where it is small.", "Where the asymmetry is near 1, Vzz's sign and axis say little.", "The remaining notes are on the crystal's structure and ground state.", "The crystal's relaxation moved far from the starting structure.", "Started from a learned potential's guess instead, DFT relaxes the crystal into another form, with space group C2/m and 16.33 Å³ per atom, which is 13 meV per atom lower, and which the energy above the hull doesn't count."]}, "run_times": {"this_property": ["r²SCAN single point with electric field gradients, 2 runs (11 atoms): 11 s (560 k-points) and 22 s (1,250 k-points) on 16 vCPUs (AMD EPYC).", "r²SCAN single point (11 atoms, 560 k-points): 13 s on 16 vCPUs (AMD EPYC).", "Together these used 12 vCPU-minutes."]}}